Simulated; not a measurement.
{"formula": "Ta2NbGa", "space_group": "P4/mmm", "property": "Bader charges", "method": {"name": "r²SCAN, with Bader's analysis of the density", "program": "our DFT code", "known_error": "In our tests on over 100 crystals, our DFT code's and VASP's mean charges of an element differed by 0.01 e in the median, and by about 0.3 e at most, in perchlorates, where our DFT code's match a calculation with all the electrons."}, "notes": ["A Bader charge is not an oxidation state: in a salt it's usually smaller, and in an alloy it also counts how the atoms share the space.", "Our own script averages the atoms' charges, and gives any maximum of the density on a bond between two like atoms of a non-metal or metalloid to those atoms.", "Electrons between the atoms, as in an electride, count as an atom's unless the density has a maximum there.", "The values leave out spin–orbit coupling."], "structure": {"cell": {"a": 3.388, "c": 5.975}, "sites": [["Ta", "2g", 0, 0, 0.2566], ["Nb", "1c", 0.5, 0.5, 0], ["Ga", "1d", 0.5, 0.5, 0.5]], "relaxed_in": "r²SCAN", "starting_structure": "a calculated one from the Alexandria database"}, "values": {"mean_charges_e": {"Ta": 0.31, "Nb": 0.17, "Ga": -0.78}, "mean_basin_volumes_Å3": {"Ta": 17.6, "Nb": 16.6, "Ga": 16.9}}, "ground_state": {"method": "r²SCAN", "program": "our DFT code", "energy_above_hull_meV_per_atom": 92, "magnetic_order": "none"}, "run_times": {"this_property": ["Our DFT code, r²SCAN single point with Bader charges (4 atoms, 3,072 k-points): 25 s on 4 vCPUs (AMD EPYC)."]}}